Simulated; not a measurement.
{"material": "AlN with Li on 2.08% of the cation sites and Ti on 4.17% of the cation sites, stress-free", "series": ["AlN with 1 Li on cation sites and 2 X on cation sites, in a cell of 48 formula units, stress-free: the element X changes", "AlN with n Li on cation sites and 2n Ti on cation sites, in a cell of 48 formula units, stress-free: the number n changes"], "method": "Plane-wave PAW DFT in our DFT code, with static nuclei, in a neutral periodic cell of 48 formula units, Al45Ti2LiN48. Structures were searched with the learned potential PET-MAD, which also proposed the steps, and relaxed on r²SCAN+rVV10's forces at the k-point (¼, ¼, ¼). Values in r²SCAN, PBEsol and LDA are each relaxed again in that functional, on its own lattice, and HSE06's are single points on the r²SCAN+rVV10 structures. Energies, gaps and charges are taken on four k-points that include Γ, after a search for lower electronic states, which also tries spin in the main method, and in the others if the gap is narrow. A gap is between the last filled and the first empty level there, a defect's included. The smooth cutoff is centred at 570 eV, or 510 eV in HSE06. The cell's size and c/a are free, and it keeps its hexagonal or cubic shape. The cations are in one fixed quasi-random arrangement. Coordinations are Hoppe's effective ones, with their weighted bond lengths. The layered structure is the wurtzite's own cell, relaxed with each column's mean buckling held at zero, so it needn't be a minimum. Rock salt and zinc blende have a quasi-random arrangement of their own. Two cells' levels are lined up by the mean electrostatic potential at their N atoms. There is no vibrational, surface or interface energy.", "known_errors": ["The checks against measurements give mean differences, for r²SCAN+rVV10 unless another method is named. Our marks were set beforehand. A value's is in brackets, and changes between compositions or stresses have to be within 50% of their size, with 80% going the right way.", "The lattice constant a, against AlScN and GaScN films: 0.8% off on 13 values (mark 1%); the changes are 31% off; 9 of 9 go the right way. This met our marks.", "The ratio c/a, against AlScN, AlBN, GaScN and ZnMgO films: 0.9% off on 20 values (mark 1.5%); the changes are 33% off; 12 of 12 go the right way. This met our marks.", "The HSE06 gap, against AlScN, AlBN, AlYN and ZnMgO films: 12% off on 13 values (mark 10%); the changes are 39% off; 7 of 8 go the right way. This missed our marks.", "The dopant's share past which rock salt is lower than wurtzite, against where it first appears in films: 33% off on 4 values (mark 25%). This missed our marks. It's 49% against 35 to 40% in AlScN, 37% against 58% in ZnMgO, and 19% against 30% in AlCrN.", "Other dopants weren't checked, nor the effects of vacancies or strain.", "VASP's r²SCAN+rVV10 differs by 1% on 7 energies (of 339 meV per formula unit on average).", "In undoped crystals, on 33 energies (of 350 meV per formula unit on average), the differences from the RPA are 3% for r²SCAN+rVV10, 5% for r²SCAN, 9% for PBEsol, 6% for LDA and 4% for HSE06.", "A doped cell's stress-free phases are searched twice, the second time harder. So a lower form may remain.", "Another quasi-random arrangement of the dopants changed 36 energies between phases by 5% on average, and 27 meV per formula unit at most."], "energy_over_the_wurtzite_phase_meV_per_formula_unit": {"layered hexagonal (held flat)": {"r²SCAN+rVV10": 168.3, "r²SCAN": 178.5, "PBEsol": 136.2, "LDA": 130.5, "HSE06": 167.4, "methods_agree_on_the_sign": "yes"}, "rock salt": {"r²SCAN+rVV10": 248.0, "r²SCAN": 289.9, "PBEsol": 159.0, "LDA": 141.8, "HSE06": 240.8, "methods_agree_on_the_sign": "yes"}, "zinc blende": {"r²SCAN+rVV10": 59.1, "r²SCAN": 59.3, "PBEsol": 54.8, "LDA": 55.8, "HSE06": 63.5, "methods_agree_on_the_sign": "yes"}}, "lowest_of_these": {"r²SCAN+rVV10": "wurtzite", "r²SCAN": "wurtzite", "PBEsol": "wurtzite", "LDA": "wurtzite", "HSE06": "wurtzite"}, "changes": {"from": "AlN, stress-free", "the layered hexagonal (held flat) phase's energy over the wurtzite phase's, in meV per formula unit": {"r²SCAN+rVV10": -49.1, "r²SCAN": -48.9, "PBEsol": -48.5, "LDA": -50.7, "HSE06": -48.5, "methods_agree_on_the_sign": "yes"}, "the rock salt phase's energy over the wurtzite phase's, in meV per formula unit": {"r²SCAN+rVV10": -52.9, "r²SCAN": -52.3, "PBEsol": -49.7, "LDA": -52.2, "HSE06": -49.6, "methods_agree_on_the_sign": "yes"}, "the zinc blende phase's energy over the wurtzite phase's, in meV per formula unit": {"r²SCAN+rVV10": 11.2, "r²SCAN": 11.0, "PBEsol": 10.3, "LDA": 10.7, "HSE06": 11.2, "methods_agree_on_the_sign": "yes"}, "the wurtzite phase's gap, in eV": {"r²SCAN+rVV10": -2.26, "r²SCAN": -2.28, "PBEsol": -1.82, "LDA": -2.13, "HSE06": -1.92, "methods_agree_on_the_sign": "yes"}, "the wurtzite phase's last filled and first empty levels, in eV": {"HSE06": [0.84, -1.09]}}, "phases": {"wurtzite": {"search": "PET-MAD relaxed 51 starts, of which 51 kept this phase, and r²SCAN+rVV10 refined 2.", "r²SCAN+rVV10": {"a_A": 3.117, "c_A": 4.971, "c_over_a": 1.595, "mean_u": 0.3829, "least_and_most_buckling_of_a_column_A": [0.51, 0.61], "volume_per_cation_site_A3": 20.91, "by_element": {"Al": {"coordination": 4.0, "bond_A": 1.889, "bader_charge_e": 2.5}, "Ti": {"coordination": 4.0, "bond_A": 1.918, "bader_charge_e": 2.05}, "Li": {"coordination": 4.0, "bond_A": 2.027, "bader_charge_e": 0.87}, "N": {"coordination": 4.0, "bond_A": 1.892, "bader_charge_e": -2.45}}}, "r²SCAN": {"a_A": 3.121, "c_A": 4.978}, "PBEsol": {"a_A": 3.126, "c_A": 4.978}, "LDA": {"a_A": 3.102, "c_A": 4.937}, "gap_eV": {"r²SCAN+rVV10": 2.63, "r²SCAN": 2.62, "PBEsol": 2.29, "LDA": 2.29, "HSE06": 3.71}}, "layered hexagonal (held flat)": {"r²SCAN+rVV10": {"a_A": 3.299, "c_A": 4.144, "c_over_a": 1.256, "mean_u": 0.5, "least_and_most_buckling_of_a_column_A": [0.0, 0.0], "volume_per_cation_site_A3": 19.53, "by_element": {"Al": {"coordination": 4.7, "bond_A": 1.945, "bader_charge_e": 2.53}, "Ti": {"coordination": 4.7, "bond_A": 1.97, "bader_charge_e": 2.07}, "Li": {"coordination": 4.8, "bond_A": 2.068, "bader_charge_e": 0.87}, "N": {"coordination": 4.7, "bond_A": 1.948, "bader_charge_e": -2.47}}}, "r²SCAN": {"a_A": 3.303, "c_A": 4.151}, "PBEsol": {"a_A": 3.31, "c_A": 4.15}, "LDA": {"a_A": 3.285, "c_A": 4.11}, "gap_eV": {"r²SCAN+rVV10": 2.16, "r²SCAN": 2.16, "PBEsol": 1.85, "LDA": 1.84, "HSE06": 3.18}, "last_filled_and_first_empty_levels'_shifts_from_the_wurtzite_phase_eV": {"HSE06": [0.44, -0.09]}}, "rock salt": {"search": "PET-MAD relaxed 51 starts, of which 51 kept this phase, and r²SCAN+rVV10 refined 2.", "r²SCAN+rVV10": {"a_A": 4.048, "volume_per_cation_site_A3": 16.58, "by_element": {"Al": {"coordination": 5.9, "bond_A": 2.019, "bader_charge_e": 2.54}, "Li": {"coordination": 6.0, "bond_A": 2.114, "bader_charge_e": 0.88}, "Ti": {"coordination": 6.0, "bond_A": 2.038, "bader_charge_e": 2.11}, "N": {"coordination": 6.0, "bond_A": 2.022, "bader_charge_e": -2.49}}}, "r²SCAN": {"a_A": 4.053}, "PBEsol": {"a_A": 4.058}, "LDA": {"a_A": 4.023}, "gap_eV": {"r²SCAN+rVV10": 1.5, "r²SCAN": 1.51, "PBEsol": 1.17, "LDA": 1.13, "HSE06": 2.37}, "last_filled_and_first_empty_levels'_shifts_from_the_wurtzite_phase_eV": {"HSE06": [0.17, -1.17]}}, "zinc blende": {"search": "PET-MAD relaxed 51 starts, of which 51 kept this phase, and r²SCAN+rVV10 refined 2.", "r²SCAN+rVV10": {"a_A": 4.379, "volume_per_cation_site_A3": 20.99, "by_element": {"Al": {"coordination": 4.0, "bond_A": 1.89, "bader_charge_e": 2.49}, "Li": {"coordination": 4.0, "bond_A": 2.031, "bader_charge_e": 0.87}, "Ti": {"coordination": 4.0, "bond_A": 1.915, "bader_charge_e": 2.03}, "N": {"coordination": 4.0, "bond_A": 1.893, "bader_charge_e": -2.44}}}, "r²SCAN": {"a_A": 4.384}, "PBEsol": {"a_A": 4.389}, "LDA": {"a_A": 4.354}, "gap_eV": {"r²SCAN+rVV10": 1.85, "r²SCAN": 1.86, "PBEsol": 1.53, "LDA": 1.51, "HSE06": 2.71}, "last_filled_and_first_empty_levels'_shifts_from_the_wurtzite_phase_eV": {"HSE06": [0.07, -0.92]}}}, "r²SCAN+rVV10_structure_of_the_wurtzite_phase": {"cell_A": [[9.352, 0.0, 0.0], [0.0, 10.798, 0.0], [0.0, 0.0, 9.941]], "fractional_positions": {"Al": "0.9989 0.9998 0.0017; 0.1656 0.2503 0.0012; 0.0004 0.1666 0.2504; 0.1657 0.4180 0.2497; 0.9967 0.0006 0.5005; 0.1636 0.2529 0.5011; 0.9998 0.1664 0.7512; 0.1635 0.4171 0.7516; 0.9994 0.5009 0.0013; 0.1660 0.7485 0.0024; 0.9961 0.6677 0.2489; 0.1646 0.9141 0.2455; 0.9985 0.5007 0.4989; 0.1651 0.7459 0.4998; 0.9992 0.6670 0.7508; 0.1635 0.9149 0.7523; 0.3338 0.9986 0.0028; 0.5007 0.2484 0.0026; 0.3319 0.1681 0.2469; 0.5025 0.4181 0.2492; 0.5030 0.2509 0.4971; 0.3307 0.1664 0.7529; 0.3311 0.5018 0.0022; 0.5012 0.7491 0.0042; 0.3362 0.6684 0.2487; 0.5016 0.9134 0.2453; 0.3323 0.5013 0.4958; 0.5029 0.7455 0.4989; 0.3324 0.6704 0.7516; 0.5024 0.9154 0.7520; 0.6675 0.9995 0.0012; 0.8338 0.2509 0.0020; 0.6676 0.1667 0.2492; 0.8313 0.4172 0.2486; 0.6703 0.0001 0.5000; 0.8337 0.2505 0.4995; 0.6700 0.1642 0.7519; 0.8365 0.4156 0.7514; 0.6700 0.5028 0.0051; 0.8330 0.7500 0.0042; 0.8336 0.9138 0.2486; 0.6688 0.5030 0.4935; 0.8315 0.7490 0.4981; 0.6682 0.6701 0.7469; 0.8343 0.9161 0.7510", "Ti": "0.3331 0.9992 0.4952; 0.5003 0.4170 0.7463", "Li": "0.6672 0.6671 0.2498", "N": "0.0011 0.0019 0.1922; 0.1662 0.2511 0.1919; 0.0008 0.1667 0.4424; 0.1661 0.4172 0.4415; 0.0008 0.0007 0.6912; 0.1670 0.2505 0.6919; 0.0002 0.1668 0.9414; 0.1667 0.4165 0.9414; 0.0000 0.4994 0.1915; 0.1664 0.7480 0.1924; 0.9997 0.6659 0.4416; 0.1633 0.9146 0.4403; 0.0000 0.5000 0.6904; 0.1660 0.7506 0.6907; 0.0006 0.6660 0.9401; 0.1669 0.9165 0.9425; 0.3319 0.0016 0.1953; 0.4985 0.2487 0.1926; 0.3326 0.1704 0.4412; 0.4995 0.4165 0.4443; 0.3325 0.9997 0.6903; 0.4999 0.2453 0.6903; 0.3331 0.1661 0.9424; 0.4988 0.4162 0.9389; 0.3332 0.4992 0.1921; 0.4892 0.7553 0.1877; 0.3327 0.6670 0.4417; 0.5026 0.9161 0.4411; 0.3298 0.5023 0.6897; 0.4978 0.7514 0.6919; 0.3326 0.6661 0.9404; 0.5000 0.9181 0.9410; 0.6668 0.0010 0.1917; 0.8352 0.2481 0.1922; 0.6670 0.1665 0.4414; 0.8340 0.4154 0.4414; 0.6671 0.9996 0.6908; 0.8336 0.2494 0.6911; 0.6668 0.1673 0.9418; 0.8345 0.4164 0.9403; 0.6664 0.4875 0.1880; 0.8440 0.7559 0.1876; 0.6674 0.6667 0.4565; 0.8339 0.9174 0.4414; 0.6697 0.4991 0.6912; 0.8361 0.7518 0.6916; 0.6668 0.6668 0.9382; 0.8333 0.9181 0.9403"}}, "run_times": ["one phase's search with PET-MAD, and its r²SCAN+rVV10 relaxations in our DFT code, 6 runs (96 atoms): 82 to 181 s each on 8 vCPUs (AMD EPYC 9755, Intel Xeon).", "one route's r²SCAN+rVV10 relaxations and elastic bands in our DFT code, with starts and steps from PET-MAD (96 atoms): 555 s on 8 vCPUs (AMD EPYC 9755).", "r²SCAN+rVV10 single points in our DFT code, with a search for lower electronic states and Bader charges (96 atoms): 535 s on 8 vCPUs (AMD EPYC 9755).", "the phases, bands and saddle relaxed again in r²SCAN, in our DFT code, with steps from PET-MAD (96 atoms): 310 s on 8 vCPUs (AMD EPYC 9755).", "r²SCAN single points in our DFT code, with a search for lower electronic states (96 atoms): 305 s on 8 vCPUs (AMD EPYC 9755).", "the phases, bands and saddle relaxed again in PBEsol, in our DFT code, with steps from PET-MAD (96 atoms): 283 s on 8 vCPUs (AMD EPYC 9755).", "PBEsol single points in our DFT code, with a search for lower electronic states (96 atoms): 54 s on 8 vCPUs (AMD EPYC 9755).", "the phases, bands and saddle relaxed again in LDA, in our DFT code, with steps from PET-MAD (96 atoms): 330 s on 8 vCPUs (AMD EPYC 9755).", "LDA single points in our DFT code, with a search for lower electronic states (96 atoms): 49 s on 8 vCPUs (AMD EPYC 9755).", "HSE06 single points in our DFT code, with a search for lower electronic states (96 atoms): 34 s on one H100."]}